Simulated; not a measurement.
{"formula": "Ag2CdGeTeSe3", "space_group": "Cm", "property": "Pockels effect", "method": {"name": "r²SCAN perturbation theory for χ⁽²⁾, the Raman tensors and the Born charges, and r²SCAN+rVV10 finite displacements for the vibrations at Γ, in a clamped cell at 0 K and at low optical frequency", "program": "The DFT code, with our own scripts for combining those by Veithen, Gonze and Ghosez's formula", "known_error": "The error of these figures isn't known, since our tests against measurement counted no such run."}, "notes": ["The values leave out spin–orbit coupling.", "The remaining notes are on the crystal's structure and ground state.", "r²SCAN+rVV10 puts Cu's and Ag's filled d levels too high, so such a compound's gap is typically 0.6 to 1.1 eV too narrow, and can close."], "caution": "Some of these results are doubtful; see the notes after them.", "values": {"largest_r_pm_per_V": null, "largest_n3r_pm_per_V": null, "largest_n3r_over_the_permittivity_along_the_field_pm_per_V": null}, "structure": {"cell": {"a": 8.529, "b": 8.358, "c": 7.38, "beta": 124.12}, "sites": [["Ag", "4b", 0, 0.2287, 0], ["Cd", "2a", 0.4705, 0, 0.4801], ["Ge", "2a", 0.9653, 0, 0.4816], ["Te", "2a", 0.3313, 0, 0.7476], ["Se", "2a", 0.8499, 0, 0.7087], ["Se", "4b", 0.3644, 0.2721, 0.2451]], "relaxed_in": "r²SCAN+rVV10", "starting_structure": "a calculated one from the Open Quantum Materials Database"}, "ground_state": {"method": "r²SCAN+rVV10", "program": "dft", "energy_above_hull_meV_per_atom": 40, "magnetic_order": "none"}, "notes_on_the_results": {"notes": ["This run failed a check, so its figures are only in these notes, as calculated, and aren't given as values. In r²SCAN+rVV10 the gap is only 0.18 eV, under our limit of 0.3 eV, below which a response of third order may be far off. In r²SCAN+rVV10 the least direct gap is only 0.18 eV, under our limit of 0.7 eV, below which a response of third order depends strongly on the gap, and may not be converged. In r²SCAN+rVV10 the least direct gap is only 0.18 eV, under our limit of 0.3 eV, below which the response to a field may not be converged.", "The electrons' response keeps r²SCAN's own gap, which is about 0.2 eV on its k-mesh, though a mesh can miss the band edges. The cell is clamped, as above its acoustic resonances, so the part that a piezoelectric strain adds is left out.", "r in pm/V, with its electrons' and its ions' parts in brackets, and x along a, y along b and z normal to both: r₆₂ = +10.6 (+9.77, +0.84), r₁₃ = −10.1 (−8.35, −1.73), r₂₁ = +9.29 (+8.91, +0.38), r₅₁ = −8.26 (−7.90, −0.37), r₁₁ = −3.76 (−3.50, −0.25), r₃₃ = −3.40 (−3.55, +0.14), and the other independent entries are smaller.", "The largest coefficient for any polarisation of the light and direction of the field is 15.3 pm/V, for light polarised at θ = 54° from z and φ = 0° from x, and a field at θ = 47° from z and φ = 0° from x. The clamped permittivity along that field is 12.6.", "Of that coefficient, taken as positive, the electrons give +14.4 pm/V and the ions +0.93. The ions' largest parts come from the vibrations at 174 cm⁻¹ (+1.14 pm/V, with its kinetic energy 62% on Se, 17% on Te and 13% on Cd), 183 cm⁻¹ (−1.01 pm/V, with 77% on Se and 11% on Te) and 162 cm⁻¹ (+0.92 pm/V, with 65% on Se and 25% on Ag).", "The electrons' refractive index n at low frequency is 3.064 for light polarised at θ = 69° from z and φ = 180° from x; 3.178 at θ = 21° from z and φ = 0° from x; 3.216 along b (x lies along a, and z is normal to a and b). A field E changes the refractive index n by −n³rE/2.", "The product n³r reaches 477 pm/V, for about the same light and field as r.", "The ratio of n³r to the clamped permittivity along the field reaches 38.0 pm/V, for about the same light and field as r."]}, "run_times": {"this_property": ["r²SCAN DFPT Raman tensors and χ⁽²⁾ with their ground state (8 atoms, 48 k-points, 384-point k-mesh for the density and further k-points of its own for the field's response): 29 min on 16 vCPUs (AMD EPYC).", "r²SCAN+rVV10 finite-difference Γ-point phonons with their ground state (8 atoms, 180 k-points): 3.7 min on 16 vCPUs (AMD EPYC).", "r²SCAN DFPT permittivity and Born charges with their ground state (8 atoms, 180 k-points, further k-points of its own for the field's response): 2.2 min on 16 vCPUs (AMD EPYC).", "Together these used 9.3 vCPU-hours."]}}